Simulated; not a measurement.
{"formula": "MgTa2O6", "space_group": "Pbcn", "property": "refractive index and optical absorption", "method": {"name": "r²SCAN by independent particles, moved to HSE06's gap, without excitons, local fields, phonons or spin–orbit coupling", "program": "dft", "known_error": "In our tests on 54 crystals with direct gaps over 1.2 eV, it missed the refractive index measured below the gap by 3% on average, while Abbe numbers were about a quarter too high, and absorption near the edge was often only half the measured."}, "notes": ["The onsets share the error of HSE06's gap. In our tests on 35 oxides of early transition metals to which it gave over 4 eV, HSE06's gap was always wider than the measured one, mostly an edge of absorption, by 1.0 eV on average.", "The remaining notes are on the crystal's structure and ground state.", "In a wide-gap oxide of Ti, V, Nb, Ta, Mo or W, the gap in r²SCAN is typically 0 to 15% below the measured edge of absorption, by our tests."], "values": {"refractive_index_at_long_wavelengths": 2.04, "electronic_permittivity": 4.16, "refractive_index_at_589_nm": 2.08, "refractive_index_at_589_nm_by_polarisation": {"along a": 2.07, "along b": 2.04, "along c": 2.12}, "birefringence_at_long_wavelengths": 0.067, "birefringence_at_589_nm": 0.072, "abbe_number": 38, "onset_of_direct_absorption_at_1_per_μm_eV": 5.95, "onset_above_band_gap_eV": 0.16, "onset_of_direct_absorption_at_10_per_μm_eV": 6.08, "direct_absorption_at_589_nm_per_μm": 0, "efficiency_of_an_ideal_solar_cell_0.5_μm_thick_by_direct_absorption_percent": 0.0}, "measured": ["Measured on MgTa2O6 (P42/mnm): refractive index 2.18 (along c, direct focusing in a polarizing microscope).", "Measured on MgTa2O6 (P42/mnm): refractive index 2.07 (in the basal plane, direct focusing in a polarizing microscope)."], "structure": {"cell": {"a": 14.19, "b": 5.713, "c": 5.038}, "sites": [["Mg", "4c", 0, 0.1606, 0.25], ["Ta", "8d", 0.1598, 0.3215, 0.7424], ["O", "8d", 0.0793, 0.1155, 0.5902], ["O", "8d", 0.0962, 0.3952, 0.0712], ["O", "8d", 0.2442, 0.3745, 0.4176]], "relaxed_in": "r²SCAN", "starting_structure": "a guess, made by putting other elements into another crystal's structure, and relaxing or resizing it with learned potentials"}, "ground_state": {"method": "r²SCAN", "program": "dft", "energy_above_hull_meV_per_atom": 0, "magnetic_order": "none"}, "notes_on_the_results": {"notes": ["Every transition is moved up by 1.13 eV, which makes the least direct gap 5.89 eV, as in HSE06. The band gap in HSE06 is 5.79 eV, and without phonons nothing is absorbed between the two.", "The transition across r²SCAN's least direct gap, at Γ, is weak: its Kane energy 2|p|²/m is 0.02 eV, as a mean over polarisations (0.00 along a, 0.00 along b and 0.06 along c). That is summed over the 2 transitions within about 0.03 eV of the lowest. The first transition at that point whose mean Kane energy is 1 eV or more lies 0.42 eV higher.", "The polarisations' onsets lie close together: their spread, from where one reaches 1 per μm to where all do, is 0.02 eV.", "Up to 13 eV, the mean ε₂, smoothed, has peaks of 8.1 at 7.6 eV and 5.1 at 11.0 eV."]}, "run_times": {"this_property": ["HSE06 single point with band energies (36 atoms, 18 k-points, bands at 8 k-points): 69 s on 16 vCPUs (AMD EPYC).", "r²SCAN single point with independent-particle optics, 2 runs (36 atoms, 48 k-points): 43 s (1 k-point for the optics, 102 empty bands) and 16 min (135 empty bands) on 4 vCPUs (AMD EPYC).", "Together these used 84 vCPU-minutes."]}}